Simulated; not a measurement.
{"formula": "Pd8Bi2Se", "space_group": "Immm", "property": "electric field gradients and quadrupole couplings", "method": {"name": "r²SCAN", "program": "dft", "known_error": "In our tests on 74 crystals, 83 quadrupole couplings of various elements lay typically 10% from the measured ones, and within 25% four times in five, though small ones can be far off."}, "notes": ["The gradients are for atoms at rest. Vzz is the tensor's principal value of largest size. A coupling is the size of eQVzz/h, for the isotope's tabulated quadrupole moment Q (Stone, IAEA, INDC(NDS)-0833, 2021, and for Bi arXiv:2503.19488). A site's number counts its element's sites in the structure's order. The gradients are calculated with harder PAW data than usual, which can change the gradients at elements other than Bi by about a tenth.", "Spin–orbit coupling is left out, which can move the gradients at and beside Bi. In our tests it moved some heavy elements' by next to nothing, and Bi's in Bi₂Se₃ by over half."], "caution": "Some of these results are doubtful; see the notes after them.", "structure": {"cell": {"a": 4.615, "b": 6.094, "c": 13.726}, "sites": [["Pd", "4g", 0, 0.2329, 0], ["Pd", "4i", 0, 0, 0.1889], ["Pd", "8l", 0, 0.244, 0.3634], ["Bi", "4j", 0.5, 0, 0.3241], ["Se", "2b", 0, 0.5, 0.5]], "relaxed_in": "r²SCAN", "starting_structure": "a calculated one from the Alexandria database"}, "values": {"sites": {"Pd1": {"Vzz_1e21_V_per_m2": null}, "Pd2": {"Vzz_1e21_V_per_m2": null}, "Pd3": {"Vzz_1e21_V_per_m2": null}, "Bi": {"Vzz_1e21_V_per_m2": -20.4, "asymmetry": 0.48, "Vzz_axis": "along a", "isotope": "209Bi", "quadrupole_coupling_size_MHz": 208, "highest_NQR_line_MHz": 34.0}, "Se": {"Vzz_1e21_V_per_m2": 7.08, "asymmetry": 0.28}}}, "ground_state": {"method": "r²SCAN", "program": "dft", "energy_above_hull_meV_per_atom": 64, "magnetic_order": "none"}, "notes_on_the_results": {"notes": ["In 10²¹ V/m², Vzz comes out as −0.59 (asymmetry 0.88) at Pd1, +1.85 (asymmetry 0.80) at Pd2 and +0.87 (asymmetry 0.67) at Pd3. That isn't given as a value, since it's what is left of large parts that cancel, on which our codes have disagreed.", "By Löwdin's projections, Bi's p orbital along the axis of Vzz holds 1.09 electrons, and the two across it 1.04 each on average. These counts move charge from anions to cations, so they compare only between sites with like neighbours, and to about 0.03 electron. In our tests an imbalance of under 0.2 electron followed the gradient poorly.", "At Se, a coarser mesh of k-points may change the gradient by up to a quarter, or by 0.04 × 10²¹ V/m² where it is small.", "Where the asymmetry is near 1, Vzz's sign and axis say little."]}, "run_times": {"this_property": ["r²SCAN single point with electric field gradients (11 atoms, 1,125 k-points, 800 eV cutoff): 47 s on 16 vCPUs (Intel Xeon).", "r²SCAN single point with electric field gradients (11 atoms, 480 k-points, 800 eV cutoff): 2.0 min on 4 vCPUs (Intel Xeon).", "r²SCAN single point (11 atoms, 480 k-points): 61 s on 4 vCPUs (Intel Xeon).", "Together these used 25 vCPU-minutes."]}}